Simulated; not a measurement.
{"formula": "La5Mg", "space_group": "P4/mmm", "property": "optical response and colour of a metal", "method": {"name": "r²SCAN", "program": "dft", "known_error": "In our tests on 21 metals, its reflectance near 633 nm missed the measured one by 4 percentage points in the median, but by 19 to 28 in copper, TiN and AuAl₂, and in an earlier test by 38 in VN."}, "notes": ["The spectrum is that of independent particles, without local fields or spin–orbit coupling. The free electrons' damping isn't calculated, but taken as 0.1 eV. The transitions between bands are smeared by 0.1 eV, and their lifetimes, which would smooth peaks and dips, are left out.", "A reflectance is a flat surface's at normal incidence, and the colour is that of its mirror reflection in daylight. They and ε are means over polarisations. The film is free-standing and has that mean ε, and the sunlight is AM1.5G. The sphere is far smaller than the wavelength, and a value for a range is a mean over photon energy. The dip is the lowest clear local minimum from 390 to 750 nm, and its place is only rough.", "These are the figures of the magnetic order that is given, and can change much with that order. The plasma energy and colour can be far off if the moments are false. r²SCAN misplaces the f levels of La, so the transitions from or to them are unreliable.", "The lowest plasmon is taken as the first energy at which ε₁ rises through zero with an ε₂ under 2, or under 5 if that zero is sharp. The strongest peak of energy loss can lie far higher. Over 8 eV ε₁ often grazes zero, so the plasmon can be many eV wide, and another zero could have counted. Its energy hasn't been tested against measurement.", "The remaining notes are on the crystal's structure and ground state.", "r²SCAN can give a metal moments that are too large, or that the real one lacks, and can choose the wrong order."], "structure": {"cell": {"a": 3.835, "c": 14.832}, "sites": [["La", "1a", 0, 0, 0], ["La", "2g", 0, 0, 0.3538], ["La", "2h", 0.5, 0.5, 0.177], ["Mg", "1d", 0.5, 0.5, 0.5]], "relaxed_in": "r²SCAN", "starting_structure": "a calculated one from the Alexandria database"}, "values": {"unscreened_plasma_energy_of_free_electrons_eV": 2.97, "least_unscreened_plasma_energy_over_polarisations_eV": 2.25, "polarisation_of_plasmon_and_onset": "across c", "lowest_plasmon_eV": 9.76, "interband_onset_eV": null, "reflectance_percent": {"450 nm": 67, "550 nm": 62, "633 nm": 63, "650 nm": 64}, "permittivity_at_633_nm": {"ε1": -8.5, "ε2": 21}, "dip_in_reflectance": {"wavelength_nm": 530, "reflectance_percent": 62}, "interband_ε2": {"0.5 eV": 63, "0.75 eV": 46, "1 eV": 46, "1.25 eV": 38, "1.5 eV": 31, "2 eV": 21, "3 eV": 8.4, "5 eV": 2.8}, "plasmonic_quality_−ε1/ε2_at_633_nm": 0.4, "colour_CIELAB": {"L*": 83, "a*": 2, "b*": -4, "C*": 4}, "sunlight_absorbed_by_an_opaque_piece_percent": 35, "daylight_through_a_10_nm_film_percent": 22, "width_of_hyperbolic_range_eV": 0.0, "absorption_of_a_small_sphere_in_water_um2_per_um3": {"400 to 700 nm": 16, "700 to 1350 nm": 4.2}, "mean_interband_ε2_from_800_to_2500_nm": 43}, "ground_state": {"method": "r²SCAN", "program": "dft", "energy_above_hull_meV_per_atom": 1, "magnetic_order": "antiferromagnetic"}, "notes_on_the_results": {"notes": ["The free electrons' plasma energy is 2.97 eV (3.3 across c and 2.3 along c). The plasmon is given for light polarised across c, where the crystal conducts best. With the transitions between bands, the lowest plasmon lies at 9.76 eV, where that polarisation's ε₁ rises through zero and ε₂, with the free electrons' part, is 0.63.", "For light polarised across c, the ε₂ of the transitions between bands is already over 1 at 0.3 eV, the lowest energy that is looked at, so no onset is given. A clear window, in which it stays under 1 just above the plasmon, is looked for only where the plasmon lies under 5 eV.", "At 633 nm, depending on the polarisation, it reflects 61% across c and 67% along c, a contrast of 6 points.", "The absorption of a small sphere of it in water has no strong, clear peak between 0.5 and 5 eV, but rises to 192 μm² per μm³ by 5 eV. The sphere's plasmon needs ε₁ near −3.5 and a small ε₂.", "From 0.69 eV to 1.16 eV, ε₁ is negative for one polarisation and positive for another. But to count as hyperbolic it has to be larger in size than ε₂ in both, and no such range is 0.05 eV wide. Within that stretch it comes nearest at 0.74 eV, where ε is −5.8 + 53i across c and 4.5 + 40i along c."]}, "run_times": {"this_property": ["r²SCAN single point with independent-particle optics (6 atoms, 392 k-points, 153 bands, k·p interpolation between the k-points, spin-polarised): 6.2 min on 4 vCPUs (Intel Xeon)."]}}